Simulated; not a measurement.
{"formula": "NaCuPuTeSe2", "space_group": "P2_1/m", "property": "electric field gradients and quadrupole couplings", "method": {"name": "r²SCAN+rVV10", "program": "dft", "known_error": "In our tests on 74 crystals, none a known magnet or with a U, 83 quadrupole couplings lay typically 10% from the measured ones, but small ones can be far off, and in four salts with nearly degenerate d orbitals Fe's Mössbauer splittings were mostly 1.6 to 3 times too large."}, "notes": ["The gradients are for atoms at rest. Vzz is the tensor's principal value of largest size. A coupling is the size of eQVzz/h, for the isotope's tabulated quadrupole moment Q (Stone, IAEA, INDC(NDS)-0833, 2021). A site's number counts its element's sites in the structure's order.", "Spin–orbit coupling is left out, which can move the gradients at and beside Pu and Te. In our tests it moved some heavy elements' by next to nothing, and Bi's in Bi₂Se₃ by over half.", "The gradients are those of the magnetic state, whose order, uneven filling of the orbitals or slight distortion can give a site a gradient or an asymmetry that the structure's symmetry forbids. Where it makes a site's atoms differ, the largest is given. An NQR line leaves out the hyperfine field of that order, which would split it.", "The remaining notes are on the crystal's structure and ground state.", "A partly filled 5f shell has several states in r²SCAN, and a calculation can end in one that is up to 0.1 eV per atom above the lowest, with another gap and another ranking of the magnetic orders. In our tests, r²SCAN's volumes for metals with moments on plutonium ran from 6% too small to 10% too large.", "The ground state's moments on plutonium are the spins alone, without the orbital moments that spin–orbit coupling brings. The real moments on plutonium, and their order, may be quite different, and in many such metals they vanish.", "DFT can miss strong correlation in the 5f bands of plutonium, so the real states at the Fermi level may be quite different.", "r²SCAN+rVV10 can give a metal moments that are too large, or that the real one lacks, and can choose the wrong order."], "caution": "Some of these results are doubtful; see the notes after them.", "values": {"sites": {"Na": {"Vzz_1e21_V_per_m2": 0.62, "asymmetry": 0.1, "isotope": "23Na", "quadrupole_coupling_size_MHz": 1.55, "highest_NQR_line_MHz": 0.776}, "Cu": {"Vzz_1e21_V_per_m2": -2.26, "asymmetry": 0.41, "Vzz_axis": "at 13° to its shortest bond (to Se)", "isotope": "63Cu", "quadrupole_coupling_size_MHz": 12.0, "highest_NQR_line_MHz": 6.16}, "Pu": {"Vzz_1e21_V_per_m2": null}, "Te": {"Vzz_1e21_V_per_m2": 24.1, "asymmetry": 0.97}, "Se1": {"Vzz_1e21_V_per_m2": 10.6, "asymmetry": 0.05}, "Se2": {"Vzz_1e21_V_per_m2": -1.31, "asymmetry": 0.52}}}, "structure": {"cell": {"a": 8.224, "b": 4.068, "c": 9.485, "beta": 103.01}, "sites": [["Na", "2e", 0.184, 0.25, 0.2123], ["Cu", "2e", 0.0776, 0.25, 0.579], ["Pu", "2e", 0.675, 0.25, 0.1587], ["Te", "2e", 0.752, 0.25, 0.4875], ["Se", "2e", 0.0902, 0.25, 0.8452], ["Se", "2e", 0.5719, 0.25, 0.8483]], "relaxed_in": "r²SCAN+rVV10", "starting_structure": "a calculated one from the Open Quantum Materials Database"}, "ground_state": {"method": "r²SCAN+rVV10", "program": "dft", "energy_above_hull_meV_per_atom": 50, "magnetic_order": "ferromagnetic", "kind_of_order_is_decided_in_this_method": false}, "notes_on_the_results": {"notes": ["In 10²¹ V/m², Vzz comes out as +6.0 (asymmetry 0.73) at Pu. That isn't given as a value, since the f shell may be partly filled, and this calculation can't be relied on for which of its orbitals are filled.", "At Cu, a coarser mesh of k-points changes the gradient by 21%.", "By Löwdin's projections, Cu's d orbitals hold 9.75 electrons, and dxy + dx²−y² − (dxz + dyz)/2 − dz² is −0.05, with z along the axis of Vzz. These counts move charge from anions to cations, so they compare only between sites with like neighbours, and to about 0.03 electron. A positive imbalance makes Vzz more positive, but uneven p orbitals, which aren't counted, often outweigh it.", "At Na, Te, Se1 and Se2, a coarser mesh of k-points may change the gradient by up to a quarter, or by 0.04 × 10²¹ V/m² where it is small.", "Where the asymmetry is near 1, Vzz's sign and axis say little.", "The remaining notes are on the crystal's structure and ground state.", "The magnetic order is undecided, since an order that lay near or below parallel spins in rougher runs has no final run on this structure.", "A distortion to a lower symmetry strains the crystal by up to 0.8% and shifts atoms by up to 0.02 Å, which is averaged out in the structure that is given."]}, "run_times": {"this_property": ["r²SCAN+rVV10 single point with electric field gradients (24 atoms, 320 k-points, spin-polarised): 36 min on 32 vCPUs (Intel Xeon).", "r²SCAN+rVV10 single point with electric field gradients (24 atoms, 144 k-points, spin-polarised): 23 min on 16 vCPUs (Intel Xeon).", "r²SCAN+rVV10 single point (24 atoms, 150 k-points, spin-polarised): 25 min on 16 vCPUs (Intel Xeon).", "Together these used 32 vCPU-hours."]}}